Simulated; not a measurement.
{"formula": "Ta2FePtSn2", "space_group": "I-42d", "property": "large polarons", "method": {"name": "r²SCAN, by Fröhlich's model and Feynman's solution of it, from the band masses, the Born charges and the vibrations at Γ", "program": "dft", "known_error": "In our tests on six simple semiconductors and halides, the electrons' coupling lay within 20% of the value that follows from measurements in five (listed by Devreese, arXiv:cond-mat/0004497) and was half of it in CuCl (whose measured phonon we took from memory), and holes, edges of d or f bands and compounds of Pb, Bi or Po weren't tested."}, "notes": ["Spin–orbit coupling is left out. Where an edge is made of the levels of Ta or Pt or Sn, other than s levels, it can change that carrier's mass severalfold, and the other values change with the mass.", "Masses are in electron masses, at the polar phonons' energy from each band edge, and α is the Fröhlich coupling. The model leaves out short-range forces, which can trap a carrier whatever its α.", "Here k is in the reciprocal vectors of the cell that is given.", "The remaining notes are on the crystal's structure and ground state.", "r²SCAN puts the magnetic metals Cr, Fe and Co too low in energy beside many of their compounds, so one that has been made can seem unstable, most of all where that element is among its competing phases.", "In an intermetallic compound, boride, carbide or silicide of a transition metal, the gap in r²SCAN can be too wide as well as too narrow."], "caution": "Some of these results are doubtful; see the notes after them.", "values": {"electron_frohlich_coupling": null, "electron_polaron_binding_meV": null, "electron_polaron_mass_m_e": null, "hole_frohlich_coupling": 0.493, "hole_polaron_binding_meV": 16, "hole_polaron_mass_m_e": 1.6, "mean_longitudinal_polar_phonon_meV": 32}, "structure": {"cell": {"a": 6.107, "c": 12.094}, "sites": [["Ta", "8d", 0.2348, 0.25, 0.125], ["Fe", "4a", 0, 0, 0], ["Pt", "4b", 0, 0, 0.5], ["Sn", "8d", 0.7638, 0.25, 0.125]], "relaxed_in": "r²SCAN", "starting_structure": "a calculated one from the Open Quantum Materials Database"}, "ground_state": {"method": "r²SCAN", "program": "dft", "energy_above_hull_meV_per_atom": 9, "magnetic_order": "none"}, "notes_on_the_results": {"notes": ["ε∞ is 19.37 and ε₀ is 31.0, and 1/ε∞ − 1/ε₀, as a mean over directions, is 0.0193. The longitudinal polar modes that screen most lie between 18 and 39 meV.", "Electrons, at Γ: the conductivity mass is 0.34, and α uses ⟨√m⟩² = 0.36. Summed over the polar modes, α is 0.24, and with a mean phonon of 32 meV the length √(ħ/2mω) is 18.2 Å. The polaron is bound by 7.8 meV, and its mass is 0.36. By direction and band, the masses run from about 0.25 to 0.83 or more, so one mass stands for them only roughly. None of these numbers for the electrons counts as a value, since in r²SCAN another valley at the zone-boundary point k = (0, 0, 1), or a flat stretch of the band, lies within 0.05 eV of their edge, and the model leaves that out.", "Holes, at the zone-boundary point k = (0.5, 0.5, 0): the conductivity mass is 1.5, and α uses ⟨√m⟩² = 1.5, over 2 bands. Summed over the polar modes, α is 0.49, and with a mean phonon of 32 meV the length √(ħ/2mω) is 9.0 Å. The polaron is bound by 16.0 meV, and its mass is 1.6. With the band's anisotropy, the coupling adds to the polaron's mass, to first order, as α = 0.61 would in a round band. By direction and band, the masses run from about 0.59 to 12 or more, so one mass stands for them only roughly. Another valley at Γ, 0.13 eV further from the gap, is left out.", "Each band within 0.12 eV of an edge is calculated out to 0.4 Å⁻¹ from it, and interpolated smoothly between the calculated directions. The conductivity mass is from the carriers' mean squared speed in those bands, by Boltzmann's weights. Their kT is set to two fifths of the phonons' energy, so that a parabolic band's current would be carried at that energy.", "For the coupling and the range of masses, a band is taken as a parabola in each direction, which understates α and the polaron's mass where it flattens further out. Where it doesn't reach the phonons' energy, the parabola is fitted where it comes nearest to that, and is rough. In the coupling, a split-off band counts by its Boltzmann factor at 300 K, or is left out if it's over 0.04 eV away and flat in some direction. A polaron's mass is the conductivity mass times the factor that Feynman's whole solution gives for the ellipsoid that best fits its band.", "With so narrow a calculated gap, ε∞ and a light band's mass can be far off, and the polarons' values with them.", "The remaining notes are on the crystal's structure and ground state.", "The crystal lies 9 meV per atom above another structure of this formula, one from our own calculations in space group R3m."]}, "run_times": {"this_property": ["r²SCAN DFPT Γ-point phonons, permittivity and Born charges with their ground state (12 atoms, 5×5×5 k-mesh, further k-points of its own for the field's response): 99 s on 16 vCPUs (AMD EPYC).", "r²SCAN single point with band energies, 7 runs (12 atoms, 75 k-points): from 9 s (bands at 3 k-points) to 21 s (bands at 49 k-points) on 4 vCPUs (AMD EPYC), summing to 97 s.", "r²SCAN single point with band energies (12 atoms, 75 k-points, bands at 169 k-points): 2.4 min on 4 vCPUs (Intel Xeon).", "Together these used 42 vCPU-minutes."]}}